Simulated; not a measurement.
{"formula": "Y2Hf2O7", "space_group": "Fd-3m", "property": "surface energy and band edges", "of": {"face": "(1 1 0)", "termination": "half a plane of O, with half a plane of YHf at 0.27 Å, half a plane of O at 0.54 Å and YHfO3 at 2.12 Å beneath it as cut"}, "method": {"name": "r²SCAN on a slab, with HSE06 for the band edges that are marked so", "program": "dft", "known_error": "In our tests on ten faces, ionisation energies were on average 0.4 eV off in HSE06 and 0.8 in r²SCAN, and up to 1.1 and 1.7 too low (MgO), and seven faces' affinities 0.3 and 0.4 eV off on average, and up to 0.9 and 1.2; the surface energy is untested."}, "notes": ["The band edges are the crystal's own, and leave out the face's states in the gap.", "The cut isn't flat, but goes round some atoms.", "The cut breaks 10.3 Y–O (2.26 to 2.51 Å) and 7.8 Hf–O (2.07 Å) bonds per nm², for the two new faces together.", "The slab is bare and stoichiometric. A learned potential (PET-OMat) chose its cut and starting positions, from which r²SCAN relaxed it, with its middle held. A reconstruction may have been missed.", "The values leave out spin–orbit coupling.", "The remaining notes are on the crystal's structure and ground state.", "The gap in r²SCAN is typically 20 to 30% too narrow, by our tests."], "caution": "Some of these results are doubtful; see the notes after them.", "values": {"surface_energy_J_per_m2": 1.23, "ionisation_energy_eV": 5.91, "electron_affinity_eV": 2.15, "ionisation_energy_hse06_eV": 6.64, "electron_affinity_hse06_eV": 1.84, "gap_at_face_eV": 3.64, "filled_surface_states_above_valence_top_eV": 0.12, "tensile_surface_stress_averaged_over_directions_N_per_m": 3.8, "outer_atoms_move_out_from_slab_middle_A": {"O": -0.16}}, "structure": {"origin_choice": 2, "cell": {"a": 10.457}, "sites": [["Y", "16c", 0, 0, 0], ["Hf", "16d", 0.5, 0.5, 0.5], ["O", "8a", 0.125, 0.125, 0.125], ["O", "48f", 0.4117, 0.125, 0.125]], "relaxed_in": "r²SCAN", "starting_structure": "a calculated one from the Materials Project", "slab": {"atoms": 110, "thickness_A": 18.5, "surface_cell": {"a": 7.39, "b": 10.46, "gamma": 90.0}}}, "ground_state": {"method": "r²SCAN", "program": "dft", "energy_above_hull_meV_per_atom": 34, "magnetic_order": "none"}, "notes_on_the_results": {"notes": ["Relaxing moves O atoms by up to 1.5 Å, so the values are of a face that has rearranged, and may no longer end as it was cut."]}, "run_times": {"this_property": ["The learned potential PET-OMat, first guess at the structure, which DFT may not use (22 atoms): 13 s on 4 vCPUs (AMD EPYC).", "The learned potential PET-OMat, screening and relaxations of candidate slabs, 6 runs: from 1.8 min (at most 128 atoms, 1 face) to 8.0 min (at most 128 atoms, 7 faces) on 16 vCPUs (AMD EPYC), summing to 24 min.", "r²SCAN relaxation in a fixed cell (66 atoms, 6 k-points, cell with vacuum, 8 steps): 5.4 min on 4 vCPUs (Intel Xeon 6975P-C).", "r²SCAN relaxation in a fixed cell (110 atoms, 6 k-points, cell with vacuum, 9 steps): 9 s on one H100 GPU.", "r²SCAN single point, 5 runs: from 18 s (22 atoms, 42 k-points) to 2.4 min (110 atoms, 6 k-points, cell with vacuum) on 4 vCPUs, summing to 5.5 min.", "r²SCAN single point, 5 runs: from 69 s (22 atoms, 896 k-points) to 15 min (132 atoms, 40 k-points, cell with vacuum) on 16 vCPUs (AMD EPYC), summing to 25 min.", "r²SCAN single point (176 atoms, 32 k-points, cell with vacuum): 27 s on one H100 GPU.", "r²SCAN single point with band energies, 3 runs (6 k-points, cell with vacuum): from 2.8 min (110 atoms, bands at 14 k-points) to 11 min (176 atoms, bands at 10 k-points) on 16 vCPUs (Intel Xeon), summing to 24 min.", "r²SCAN single point with band energies (22 atoms, 16 k-points, bands at 1 k-point): 11 s on 4 vCPUs (Intel Xeon).", "HSE06 single point (22 atoms, 16 k-points): 31 s on 16 vCPUs (Intel Xeon).", "r²SCAN single point, 4 runs: from 18 s (22 atoms, 36 k-points) to 73 s (66 atoms, 4 k-points, cell with vacuum) on 4 vCPUs (Intel Xeon), summing to 2.9 min.", "r²SCAN single point, 15 runs: from 16 s (66 atoms, 9 k-points, cell with vacuum) to 15 min (176 atoms, 24 k-points, cell with vacuum) on 16 vCPUs, summing to 50 min.", "r²SCAN single point (176 atoms, 30 k-points, cell with vacuum): 12 min on 32 vCPUs (Intel Xeon).", "HSE06 single point, 2 runs (cell with vacuum): 1.7 min (110 atoms, 2 k-points) and 2.6 min (66 atoms, 4 k-points) on 16 vCPUs.", "r²SCAN relaxation in a fixed cell, 4 runs (3 k-points, cell with vacuum): from 1.9 min (110 atoms, 6 steps) to 3.8 min (176 atoms, 7 steps) on 16 vCPUs, summing to 11 min.", "r²SCAN single point with band energies (22 atoms, 3×3×3 k-mesh, bands at 1 k-point): 7 s on 4 vCPUs (Intel Xeon 6975P-C).", "Together these used 45 vCPU-hours and 35 s of an H100.", "These runs were for 8 cuts of its faces together."]}}